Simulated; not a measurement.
{"formula": "Ag2AlF5", "space_group": "Cmcm", "property": "electric field gradients and quadrupole couplings", "method": {"name": "r²SCAN", "program": "dft", "known_error": "In our tests on 74 crystals, 83 quadrupole couplings of various elements lay typically 10% from the measured ones, and within 25% four times in five, though small ones can be far off."}, "notes": ["The gradients are for atoms at rest. Vzz is the tensor's principal value of largest size. A coupling is the size of eQVzz/h, for the isotope's tabulated quadrupole moment Q (Stone, IAEA, INDC(NDS)-0833, 2021). A site's number counts its element's sites in the structure's order.", "The remaining notes are on the crystal's structure and ground state.", "r²SCAN puts Cu's and Ag's filled d levels too high, so such a compound's gap is typically 1 to 2 eV too narrow, and can close."], "caution": "Some of these results are doubtful; see the notes after them.", "values": {"sites": {"Ag": {"Vzz_1e21_V_per_m2": -6.83, "asymmetry": 0.58}, "Al": {"Vzz_1e21_V_per_m2": 1.54, "asymmetry": 0.02, "Vzz_axis": "along a (towards a neighbouring F)", "isotope": "27Al", "quadrupole_coupling_size_MHz": 5.46, "highest_NQR_line_MHz": 1.64}, "F1": {"Vzz_1e21_V_per_m2": 11.4, "asymmetry": 0.1}, "F2": {"Vzz_1e21_V_per_m2": 7.16, "asymmetry": 0.8}, "F3": {"Vzz_1e21_V_per_m2": 5.53, "asymmetry": 0.38}}}, "structure": {"cell": {"a": 3.657, "b": 12.526, "c": 9.961}, "sites": [["Ag", "8f", 0, 0.1293, 0.102], ["Al", "4c", 0, 0.85, 0.25], ["F", "4c", 0, 0.344, 0.25], ["F", "8f", 0, 0.0509, 0.6224], ["F", "8f", 0, 0.2523, 0.6213]], "relaxed_in": "r²SCAN", "starting_structure": "a calculated one from the Alexandria database"}, "ground_state": {"method": "r²SCAN", "program": "dft", "energy_above_hull_meV_per_atom": 46, "magnetic_order": "none"}, "notes_on_the_results": {"notes": ["By Löwdin's projections, Al's p orbital along the axis of Vzz holds 0.37 electrons, and the two across it 0.37 each on average. These counts move charge from anions to cations, so they compare only between sites with like neighbours, and to about 0.03 electron. In our tests an imbalance of under 0.2 electron followed the gradient poorly.", "Where the asymmetry is near 1, Vzz's sign and axis say little.", "The remaining notes are on the crystal's structure and ground state.", "The crystal lies 46 meV per atom above another structure of this formula, one from Alexandria in space group Immm."]}, "run_times": {"this_property": ["r²SCAN single point with electric field gradients (16 atoms, 160 k-points): 17 s on 4 vCPUs (AMD EPYC).", "r²SCAN single point (16 atoms, 160 k-points): 24 s on 4 vCPUs (AMD EPYC).", "Together these used 2.7 vCPU-minutes."]}}